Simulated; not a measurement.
{"reaction": "ZnCl(OPh) → ZnCl + OPh", "what": "Loss of OPh from chloro(phenoxo)zinc as a radical, in the gas", "ligands": {"OPh": "phenoxo"}, "about": "Each species is calculated as one uncharged molecule in vacuum, in its lowest form found, whatever its form in a real solid, liquid or vapour. Molecules are chosen to fill series, and some have never been made.", "series": ["Loss of X from ZnClX as a radical, in the gas"], "method": {"program": "The DFT code, in Gaussian basis sets, with all electrons and scalar relativity (X2C).", "structures": "Shapes, conformers and spins were searched with the learned potential OrbMol-v2. The lowest few of each spin were then relaxed in PBE0-D3(BJ), which also gave the harmonic vibrations. That used x2c-TZVPPall on C and H, and the energies' basis on other atoms.", "energies": "Single points on those structures, each with a search for lower electronic states, in x2c-TZVPPall (quadruple zeta from K on) with added diffuse functions, and with no counterpoise correction. Open shells are unrestricted, and so is a singlet where that lowers it. Each species has the spin that is lowest in ωB97M-V, which is the main method. ωB97M(2) is a double hybrid.", "CCSD(T)": "On restricted Hartree–Fock orbitals, in x2c-TZVPPall, plus MP2's change on going to x2c-QZVPPall with added diffuse functions. Hf to Hg instead have cc-pwCVTZ-PP and cc-pwCVQZ-PP, with core potentials. The valence is correlated, with any shells just under it, and the rest is frozen. It isn't extrapolated to a complete basis.", "thermal_terms": "An ideal gas at 1 bar, of rigid rotors with PBE0-D3(BJ)'s unscaled harmonic vibrations. The entropy of modes under about 100 cm⁻¹ is damped by Grimme's formula. Only one conformer counts, so entropies and free energies of floppy molecules are rough. All the methods share these terms, and the spin–orbit shift.", "charges_and_bond_orders": "Intrinsic charges and spin populations come from the DFT code's own form of intrinsic atomic orbitals, and bond orders are Wiberg–Mayer indices in similar orbitals.", "spin_orbit_coupling": "Only degenerate radicals' first-order lowering is counted, from their PBE0 orbitals, or for a free atom from the DFT code's built-in PBE atom."}, "check_against_measurements": "This reaction counts as unchecked, as the check had too few cases like it. On 36 measured main-group bond enthalpies (nearly all to H, halogens or alkyls, and none of them to Ga or In), ωB97M-V is off by a mean of 10 kJ/mol (3.1%), and passes the marks that were set beforehand.", "check_of_the_search": "Of 139 random reactions that were searched again, with 2.5 times the effort and other random starts, 0 of 263 species and 2 of 32 saddles came out over 4 kJ/mol lower. The largest fall in a barrier was 41 kJ/mol (13%). The reaction enthalpies moved by a mean of 0.1 kJ/mol (0.04%). That leaves out 1 whose repeat hadn't ended.", "products_less_reactants": {"enthalpy_at_298_K_kJ_per_mol": {"ωB97M-V": 282.6, "PBE0-D3(BJ)": 269.9, "r²SCAN-D4": 268.6, "ωB97M(2)": 291.3, "CCSD(T)": 301.9}, "agreement": "The 5 values agree on its sign. They span 33 kJ/mol, or 12% of ωB97M-V's.", "its_parts_kJ_per_mol": {"ωB97M-V electronic energy": 289.9, "spin–orbit shift": 0.0, "PBE0-D3(BJ) zero-point energy": -7.9, "heating to 298 K": 0.6}, "PBE0-D3(BJ)_entropy_at_298_K_J_per_mol_K": 159, "ωB97M-V_Gibbs_energy_at_1_bar_kJ_per_mol": {"298 K": 235, "500 K": 201, "700 K": 166}, "D3(BJ)_dispersion's_part_of_PBE0's_value_kJ_per_mol": 7.1}, "the_broken_bond_in_PBE0-D3(BJ)": {"ligand": "OPh", "distances_Å": {"Zn–O": 1.768}, "bond_order": 0.42, "relaxed_force_constant_N_per_m": 337, "ligand's_intrinsic_charge_e": -0.73, "ligand's_Bader_charge_e": -0.64, "electronic_energy_to_part_the_unrelaxed_fragments_kJ_per_mol": 305, "their_relaxation_afterwards_kJ_per_mol": {"the rest": -4, "the ligand": -25}}, "ceilings_on_the_rate": {"method": "A rough ceiling, as no path was searched: the equilibrium constant, times the rate at which the two products would rejoin if every collision of hard spheres 5 Å across did so, and at most kT/h. A barrier to rejoining, a change of spin or the need to line up makes the real rate lower, perhaps by powers of ten. It's the forward rate alone, in the high-pressure limit, so a small molecule at a reactor's pressure can be far slower, and a surface far faster. The rates aren't checked against measurements, and an error of 10 kJ/mol changes one 8-fold at 300 °C. The methods share their entropies, whose error can be tenfold too, and isn't in the spread.", "200 °C": {"log10_of_the_rate_per_s": {"ωB97M-V": -12.9, "PBE0-D3(BJ)": -11.5, "r²SCAN-D4": -11.4, "ωB97M(2)": -13.9, "CCSD(T)": -15.0}, "spread_across_methods_in_powers_of_ten": 3.7, "in_ωB97M-V": {"set_by": "the products' parting", "ΔH_kJ_per_mol": 281, "log10_of_the_prefactor_of_exp(−ΔH/RT)_per_s": 18.1}}, "300 °C": {"log10_of_the_rate_per_s": {"ωB97M-V": -7.5, "PBE0-D3(BJ)": -6.3, "r²SCAN-D4": -6.2, "ωB97M(2)": -8.2, "CCSD(T)": -9.2}, "spread_across_methods_in_powers_of_ten": 3.0, "in_ωB97M-V": {"set_by": "the products' parting", "ΔH_kJ_per_mol": 281, "log10_of_the_prefactor_of_exp(−ΔH/RT)_per_s": 18.1}}, "400 °C": {"log10_of_the_rate_per_s": {"ωB97M-V": -3.6, "PBE0-D3(BJ)": -2.6, "r²SCAN-D4": -2.5, "ωB97M(2)": -4.3, "CCSD(T)": -5.1}, "spread_across_methods_in_powers_of_ten": 2.6, "in_ωB97M-V": {"set_by": "the products' parting", "ΔH_kJ_per_mol": 280, "log10_of_the_prefactor_of_exp(−ΔH/RT)_per_s": 18.1}}}, "species": [{"species": "ZnCl(OPh)", "name": "chloro(phenoxo)zinc", "formula": "C6H5ClOZn", "spin": "singlet", "starts_relaxed": {"by the learned potential": 32, "by DFT, until clearly higher": 1}, "in_PBE0-D3(BJ)": {"bonds_to_the_centre": [{"ligand": "Cl", "count": 1, "distances_Å": {"Zn–Cl": 2.061}, "bond_order": 0.54, "relaxed_force_constant_N_per_m": 275, "ligand's_intrinsic_charge_e": -0.66}, {"ligand": "OPh", "count": 1, "distances_Å": {"Zn–O": 1.768}, "bond_order": 0.42, "relaxed_force_constant_N_per_m": 337, "ligand's_intrinsic_charge_e": -0.73}], "angles_degrees": {"Cl–Zn–O": [175]}, "centre's_charge_e": {"intrinsic": 1.39, "Bader": 1.19}, "dipole_moment_D": 0.41, "highest_filled_level_eV": -6.47, "orbital_gap_eV": 5.01, "zero_point_energy_kJ_per_mol": 251.4, "entropy_at_298_K_J_per_mol_K": 394, "strongest_harmonic_infrared_bands_[cm⁻¹,km/mol]": [[888, 83], [1308, 257], [1330, 69], [1532, 168], [1663, 121]], "atoms_Å": "Zn 0.000 0.000 0.000; Cl 0.233 -0.006 2.047; C -0.564 -0.653 -3.928; C -0.832 -1.697 -4.795; C -0.981 -2.996 -4.325; C -0.857 -3.239 -2.967; C -0.588 -2.199 -2.091; C -0.439 -0.895 -2.560; O -0.177 0.150 -1.753; H -0.447 0.361 -4.288; H -0.927 -1.493 -5.855; H -1.191 -3.807 -5.010; H -0.969 -4.244 -2.580; H -0.493 -2.405 -1.026"}}, {"species": "ZnCl", "name": "zinc monochloride", "formula": "ClZn", "spin": "doublet", "⟨S²⟩_in_ωB97M-V": 0.753, "starts_relaxed": {"by the learned potential": 8, "by DFT, until clearly higher": 1}, "in_PBE0-D3(BJ)": {"bonds_to_the_centre": [{"ligand": "Cl", "count": 1, "distances_Å": {"Zn–Cl": 2.141}, "bond_order": 0.5, "relaxed_force_constant_N_per_m": 191, "ligand's_intrinsic_charge_e": -0.76}], "centre's_charge_e": {"intrinsic": 0.76, "Bader": 0.58}, "centre's_intrinsic_spin_population": 0.76, "dipole_moment_D": 2.68, "highest_filled_level_eV": -6.67, "orbital_gap_eV": 3.07, "zero_point_energy_kJ_per_mol": 2.2, "entropy_at_298_K_J_per_mol_K": 244, "strongest_harmonic_infrared_bands_[cm⁻¹,km/mol]": [[376, 42]], "atoms_Å": "Zn 0.000 0.000 0.000; Cl 0.016 0.738 2.009"}}, {"species": "OPh", "name": "phenoxyl radical", "formula": "C6H5O", "smiles": "[O]c1ccccc1", "spin": "doublet", "⟨S²⟩_in_ωB97M-V": 0.799}], "run_times": ["search over shapes, conformers and spins, with the learned potential OrbMol-v2, 3 runs (2 to 14 atoms): 15 to 89 s each on 4 vCPUs (AMD EPYC).", "PBE0-D3(BJ) relaxations and vibrations, in the DFT code (14 atoms): 208 s on 8 vCPUs (AMD EPYC).", "single points in four functionals, with PBE0's charges and bond orders, in the DFT code (14 atoms): 127 s on 8 vCPUs (AMD EPYC).", "PBE0-D3(BJ) relaxations and vibrations, in the DFT code, 2 runs (2 to 12 atoms): 14 to 124 s each on 4 vCPUs (AMD EPYC).", "single points in four functionals, with PBE0's charges and bond orders, in the DFT code, 2 runs (2 to 12 atoms): 10 to 112 s each on 4 vCPUs (AMD EPYC).", "CCSD(T) in a triple-zeta basis, and MP2 in a quadruple-zeta one, in the DFT code, 2 runs (12 to 14 atoms): 214 to 452 s each on 16 vCPUs (AMD EPYC).", "CCSD(T) in a triple-zeta basis, and MP2 in a quadruple-zeta one, in the DFT code (2 atoms): 9 s on 4 vCPUs (AMD EPYC).", "PBE0-D3(BJ) single points of the two unrelaxed fragments, in the DFT code (12 atoms): 16 s on 4 vCPUs (AMD EPYC)."]}